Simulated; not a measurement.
{"formula": "Bi6SeO12", "space_group": "R-3", "property": "point defect", "of": {"defect": "O vacancy", "site": ["O", "18f", 0.0363, 0.161, 0.8894]}, "method": {"name": "HSE06 supercell at one k-point, with the atoms held where r²SCAN left them after a search in PBEsol, and corrected for its size", "program": "VASP 6.6.1, with our DFT code for the band gap and the permittivities, and pydefect 0.10.1 for the correction", "known_error": "Seven anion vacancies' levels were 0.5 eV from measured ones on average."}, "notes": ["In such a compound of Bi, HSE06's gap may be too wide as well as too narrow, and the levels' depths err with it.", "The remaining notes are on the crystal's structure and ground state.", "With spin–orbit coupling a gap in r²SCAN is usually too narrow, so it needn't be nearer the real one than the gap without."], "caution": "Some of these results are doubtful; see the notes after them.", "values": {"host_band_gap_eV": 3.03, "stable_charges": [2, 0], "further_charges_may_be_stable": true, "transition_levels": [{"charges": "+2/0", "above_valence_band_eV": 1.26, "below_conduction_band_eV": 1.77}]}, "structure": {"cell": {"a": 10.412, "c": 9.186}, "sites": [["Bi", "18f", 0.0471, 0.2372, 0.6597], ["Se", "3a", 0, 0, 0], ["O", "18f", 0.0363, 0.161, 0.8894], ["O", "18f", 0.0399, 0.203, 0.3922]], "relaxed_in": "r²SCAN", "starting_structure": "a calculated one from the Alexandria database"}, "ground_state": {"method": "r²SCAN", "program": "our DFT code", "energy_above_hull_meV_per_atom": 103, "magnetic_order": "none"}, "notes_on_the_results": {"notes": ["Charges from +2 to 0 were calculated, in a supercell of 76 atoms whose images lie 10.4 Å apart. There, at one mean-value k-point, away from Γ, VASP relaxed six defect structures with PBEsol, and then, with r²SCAN, the best at each charge that the defect held. A relaxation stops, often at its first step in the second functional, once it is predicted to gain under 4 meV more in the first or 8 meV in the second, and that gain is counted. One that runs out of steps may have up to 50 meV left. The size correction (after Kumagai and Oba) uses a static permittivity of 25 to 46 by axis. Of two sites it is on the one that is lowest at a charge of +2, by 0.49 eV in PBEsol. Its other charges were started only there, and on another site its levels may differ.", "VASP then ran HSE06 on three of the defect's structures and on the perfect cell, with the atoms held. Those are the states that were stable in r²SCAN or might become so, and the hybrid hasn't tested any other charge. The valence-band top is the perfect cell's highest level, moved by r²SCAN's step from its k-point to the true top, and the gap of 3.0 eV is HSE06's by our DFT code. These values leave out spin–orbit coupling, which narrows the ground state's gap by 0.13 eV.", "As the Fermi level rises through the gap, the defect's charge goes from +2 to 0. (+2/0) lies 1.26 eV above the valence-band top and 1.77 eV below the conduction-band bottom. It takes more than one electron at once (negative U), and there the charge +1 lies 0.69 eV higher. No negative state was found to be stable in the gap.", "Counting from the valence-band top, the study from r²SCAN's energies, in the same gap, has (+2/0) at 1.17 eV.", "At a charge of +2, its nearest Se (at first 1.83 Å away) moves about 0.25 Å outwards. At a charge of 0, its nearest Se (at first 1.83 Å away) moves about 0.15 Å outwards.", "No run was made at a negative charge, since the search stops where PBEsol shows no level of the defect's own for more electrons, so such a state isn't ruled out.", "The remaining notes are on the crystal's structure and ground state.", "Without spin–orbit coupling, a wide gap in r²SCAN of an oxide of Bi is typically within about 10% of the measured edge of absorption."]}, "run_times": {"this_property": ["Our DFT code, r²SCAN single point, 2 runs (19 atoms): 24 s (54 k-points) and 31 s (144 k-points) on 4 vCPUs.", "Our DFT code, HSE06 single point with band energies (19 atoms, 54 k-points, bands at 2 k-points): 99 s on 16 vCPUs (AMD EPYC).", "Our DFT code, r²SCAN single point with band energies (19 atoms, 80 k-points, bands at 4 k-points): 16 s on 4 vCPUs (Intel Xeon 6975P-C).", "Our DFT code, r²SCAN DFPT Γ-point phonons, permittivity and Born charges with their ground state (19 atoms, 4×4×4 k-mesh, further k-points of its own for the field's response): 3.6 min on 4 vCPUs (Intel Xeon 6975P-C).", "pydefect, finite-size charge corrections, 9 runs: 2 to 4 s each on 4 vCPUs, summing to 24 s.", "Its runs, timed or not, include those on the perfect crystal, and the semilocal search for the defect's structures."]}}